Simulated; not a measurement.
{"formula": "BaAg2Te2Se6", "space_group": "P-1", "property": "effective masses", "method": {"name": "r²SCAN+rVV10 without spin–orbit coupling or phonons, as the bare bands' conductivity masses, averaged over each edge's carriers at 300 K", "program": "The DFT code and BoltzTraP2 26.3.1", "known_error": "In our tests against HSE06 with spin–orbit coupling, r²SCAN's mean masses were 8% off for the electrons of 12 semiconductors and 13% off for the holes of nine, which were mostly too light."}, "notes": ["A carrier's mass is the harmonic mean over directions.", "The distance to the next band is the least at one k-point, among the states within 0.1 eV of the edge.", "Spin–orbit coupling on its heavy atoms can change the masses markedly.", "Coordinates of k are in the reciprocal axes of the conventional cell.", "The remaining notes are on the crystal's structure and ground state.", "r²SCAN+rVV10 puts Cu's and Ag's filled d levels too high, so such a compound's gap is typically 0.6 to 1.1 eV too narrow, and can close."], "caution": "Some of these results are doubtful; see the notes after them.", "values": {"electron_mass_mₑ": 0.54, "electron_masses_by_direction_mₑ": {"at 16° from b": 0.33, "at 20° from [10−1]": 0.57, "at 19° from [1−11]": 1.2}, "electron_density_of_states_mass_mₑ": 0.95, "effective_density_of_conduction_states_at_300_K_per_cm3": 2.3e+19, "conduction_bottom_at": "zone-boundary point k = (0.5, 0, 0.5)", "distance_to_the_next_conduction_band_eV": 0.51, "hole_mass_mₑ": 0.46, "hole_masses_by_direction_mₑ": {"at 4° from [110]": 0.27, "at 16° from [1−1−1]": 0.49, "at 21° from [1−11]": 1.4}, "hole_density_of_states_mass_mₑ": 1.3, "effective_density_of_valence_states_at_300_K_per_cm3": 3.7e+19, "valence_top_at": "near k = (−0.11, 0.27, 0.2)", "distance_to_the_next_valence_band_eV": 0.27}, "structure": {"cell": {"a": 6.883, "b": 7.125, "c": 7.34, "alpha": 63.59, "beta": 79.54, "gamma": 68.34}, "sites": [["Ag", "2i", 0.4915, 0.867, 0.3003], ["Ba", "1a", 0, 0, 0], ["Te", "2i", 0.0334, 0.656, 0.6627], ["Se", "2i", 0.2503, 0.5563, 0.3737], ["Se", "2i", 0.2654, 0.921, 0.6145], ["Se", "2i", 0.2863, 0.2921, 0.9619]], "relaxed_in": "r²SCAN+rVV10", "starting_structure": "a calculated one from the Alexandria database"}, "ground_state": {"method": "r²SCAN+rVV10", "program": "dft", "energy_above_hull_meV_per_atom": 73, "magnetic_order": "none"}, "notes_on_the_results": {"notes": ["HSE06 puts the conduction bottom near k = (0.31, 0.13, 0.31), so the electrons' masses may differ from these."]}, "run_times": {"this_property": ["r²SCAN+rVV10 single point with band energies, 6 runs (11 atoms, 80 k-points): from 8 s (bands at 1 k-point) to 23 s (bands at 320 k-points) on 16 vCPUs (AMD EPYC), summing to 1.9 min.", "BoltzTraP2, band interpolation and Boltzmann transport (11 atoms, 4 bands, 601 irreducible k-points): 8 s on 4 vCPUs (AMD EPYC).", "Together these used 31 vCPU-minutes."]}}